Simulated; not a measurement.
{"material": "Mo(110) on TiO₂(001) (brookite structure)", "family": "metal films on oxides and halides", "design": {"metal": "Mo(110)", "substrate": "brookite-TiO2(001)"}, "interface": "Mo(110) on TiO₂(001) (brookite structure)", "metal_structure": "bcc", "model": "A clean film on a clean face, at 0 K. It is strained to a common cell with at least six of its atoms to a layer, and never to a smaller one or a multiple of that, even where the two lattices match, so it usually meets the face at many different sites. The work of adhesion is the work to part them, or twice the metal's surface energy if that is less. The contact angle follows from it by the Young–Dupré equation.", "method": "r²SCAN+rVV10 with PAW at 450 eV, in the DFT code. The learned potential PET-MAD searched for the face's reconstruction and the film's placing, and DFT relaxed the lowest that it found, with the ceramic's lower half held and the film's outer layers rigid. There is no dipole correction. Each material's crystal and surface energy, and an insulator's band edges, were calculated once beforehand, and aren't among this design's timed runs.", "check_against_measurements": {"summary": "The work of adhesion was compared with published wetting, mostly read at second hand (Harding 1970, Ogino 1973, Li 1992, Gladkikh 2015, and others). Nearly all is of liquid drops, whose works were divided by 0.78, the median ratio of the liquids' measured tensions to the calculated surface energies. On 46 pairs, changes were 0.73 J/m² off, against 0.84 for predicting none, but changes of substrate alone were no better than predicting none, and Fe, Co and Ni on silica came out about 1 J/m² too low. So the least change is supported only for a change of metal. A single contact angle, fitted to all pairs, does better, at 0.60. Pairs that reacted in the laboratory were left out, though some are allowed here, such as Ti on MgO. The angle was not scored, and the height and the barrier are unchecked. Three pairs that were found later, on Y₂O₃ and BaTiO₃, were missed by 0.4 to 0.6 J/m², and leave those figures nearly as they are. Only 16 of the listed crystals were compared, so the rest are unchecked, as are films of Sb, Bi and compounds.", "properties": {"work of adhesion": {"bar": "missed, with an error in a change of 0.73 J/m² where at most 0.45 was allowed, and 73% of signs right where 80% were needed", "least_change_taken_as_resolved": "0.8 J/m²"}}, "failed": {"a work of adhesion's change between two substrates": "an error in a change of 0.68 J/m², against a bar of 0.45 and 0.60 for predicting no change"}}, "warnings": ["A barrier below about 1 eV may be no barrier at all, since r²SCAN's Fermi level stops near its own conduction edge, which lies up to 0.8 eV below HSE06's.", "There is no Hubbard U, and no spin unless the metal is a magnet, so electrons that pass to the oxide's cations are poorly described."], "work_of_adhesion_J_per_m2": 2.22, "work_to_part_J_per_m2": 2.22, "work_to_part_before_sides_relax_J_per_m2": 3.13, "work_to_part_by_PET_MAD_J_per_m2": 1.84, "given_back_as_sides_relax_J_per_m2": {"film": 0.12, "ceramic": 0.79}, "contact_angle_degrees": 110, "metal_surface_energy_J_per_m2": 3.37, "ceramic_surface_energy_mean_of_both_faces_J_per_m2": 1.31, "first_layer_above_highest_ceramic_atom_angstrom": 1.75, "first_layer_to_nearest_ceramic_atom": {"Mo–O": {"least_angstrom": 2.05, "mean_angstrom": 2.26, "film_atoms": 7, "film_atoms_near_the_least": 6, "near_means_within_angstrom": 0.35}, "Mo–Ti": {"least_angstrom": 2.62, "mean_angstrom": 3.05, "film_atoms": 7, "film_atoms_near_the_least": 4, "near_means_within_angstrom": 0.35}}, "in_the_top_angstrom_of_a_cell_of_the_bare_face": "4 O and 2 Ti", "area_angstrom2": 47.0, "film_principal_strains": [0.0308, -0.0686], "angle_as_laid_between_film_shortest_in_plane_bond_and_face_shortest_repeat_degrees": 30.8, "k_mesh": [5, 3, 1], "electron_barrier_with_HSE06_edges_eV": 0.38, "ceramic_HSE06_gap_on_its_mesh_eV": 3.87, "barrier_range_over_the_middle_atoms_eV": 0.58, "barrier_definition": "The bulk's HSE06 conduction edge, lined up on the electrostatic potential at the slab's middle atoms, less the slab's r²SCAN+rVV10 Fermi level. The range is the span of those atoms' line-ups. That span is between single sites of a thin, relaxed slab, and isn't the mean's error. In 173 test designs the innermost atoms alone moved the mean by at most about 0.25 eV.", "bulk_HSE06_and_r2SCAN_edges_seconds_on_16_CPUs": 169, "crystals": ["TiO₂ is indexed in Pbca, with a = 5.121 Å, b = 9.170 Å, c = 5.443 Å, as DFT relaxed it. It started from the Crystallography Open Database's entry 9009087, which PET-MAD relaxed first."], "structure_relaxed_by_PET_MAD": {"cell_angstrom": [[5.121, 0.0, 0.0], [0.0, 9.17, 0.0], [0.0, 0.0, 29.64]], "elements": ["O", "O", "O", "O", "Ti", "Ti", "Ti", "Ti", "O", "O", "O", "O", "O", "O", "O", "O", "Ti", "Ti", "Ti", "Ti", "O", "O", "O", "O", "O", "O", "O", "O", "Ti", "Ti", "Ti", "Ti", "O", "O", "O", "O", "O", "O", "O", "O", "Ti", "Ti", "Ti", "Ti", "O", "O", "O", "O", "Mo", "Mo", "Mo", "Mo", "Mo", "Mo", "Mo", "Mo", "Mo", "Mo", "Mo", "Mo", "Mo", "Mo", "Mo", "Mo", "Mo", "Mo", "Mo", "Mo", "Mo", "Mo", "Mo", "Mo", "Mo", "Mo", "Mo", "Mo"], "positions_angstrom": [[0.576, 4.658, 5.5], [1.985, 0.072, 5.5], [2.926, 6.68, 5.737], [4.757, 2.095, 5.736], [3.199, 1.218, 6.2], [4.484, 5.803, 6.2], [2.072, 7.882, 6.796], [0.49, 3.297, 6.796], [2.233, 2.518, 7.031], [0.328, 7.103, 7.031], [4.106, 4.498, 7.357], [3.577, 9.082, 7.356], [1.58, 4.518, 8.391], [0.981, 9.103, 8.391], [4.853, 2.433, 8.517], [2.829, 7.018, 8.518], [4.504, 8.009, 8.71], [3.178, 3.425, 8.71], [0.709, 1.182, 9.699], [1.852, 5.767, 9.699], [0.182, 6.699, 9.786], [2.379, 2.114, 9.786], [3.502, 4.675, 9.997], [4.18, 0.09, 9.997], [0.93, 4.678, 11.124], [1.622, 0.081, 11.125], [2.781, 6.718, 11.303], [4.897, 2.118, 11.332], [3.263, 1.154, 11.372], [4.421, 5.786, 11.376], [1.89, 7.978, 12.414], [0.634, 3.421, 12.407], [2.311, 2.427, 12.587], [0.248, 6.975, 12.642], [4.12, 4.508, 12.742], [3.535, 9.092, 12.769], [1.524, 4.463, 13.826], [1.0, 9.017, 13.832], [4.876, 2.535, 14.096], [2.818, 7.042, 14.012], [4.468, 8.015, 14.158], [3.161, 3.401, 14.046], [0.798, 1.292, 14.963], [1.797, 5.877, 15.0], [0.156, 6.689, 15.518], [2.47, 2.05, 15.281], [3.172, 4.638, 15.67], [4.404, 0.003, 15.668], [5.428, 9.752, 17.448], [3.264, 8.378, 17.395], [6.234, 7.114, 17.439], [4.828, 12.344, 17.531], [2.495, 11.016, 17.323], [4.088, 14.958, 17.213], [7.04, 13.565, 17.456], [6.951, 9.057, 19.629], [4.737, 7.742, 19.616], [2.567, 6.417, 19.608], [6.203, 11.683, 19.652], [3.994, 10.366, 19.65], [5.462, 14.343, 19.622], [3.286, 12.989, 19.635], [5.476, 9.713, 21.918], [3.282, 8.403, 21.918], [6.208, 7.093, 21.918], [4.745, 12.332, 21.918], [2.55, 11.023, 21.918], [4.013, 14.952, 21.918], [6.94, 13.642, 21.918], [6.94, 9.058, 24.14], [4.745, 7.748, 24.14], [2.55, 6.438, 24.14], [6.208, 11.678, 24.14], [4.013, 10.368, 24.14], [5.476, 14.297, 24.14], [3.282, 12.987, 24.14]]}, "structure_relaxed_by_DFT": {"cell_angstrom": [[5.121, 0.0, 0.0], [0.0, 9.17, 0.0], [0.0, 0.0, 29.64]], "elements": ["O", "O", "O", "O", "Ti", "Ti", "Ti", "Ti", "O", "O", "O", "O", "O", "O", "O", "O", "Ti", "Ti", "Ti", "Ti", "O", "O", "O", "O", "O", "O", "O", "O", "Ti", "Ti", "Ti", "Ti", "O", "O", "O", "O", "O", "O", "O", "O", "Ti", "Ti", "Ti", "Ti", "O", "O", "O", "O", "Mo", "Mo", "Mo", "Mo", "Mo", "Mo", "Mo", "Mo", "Mo", "Mo", "Mo", "Mo", "Mo", "Mo", "Mo", "Mo", "Mo", "Mo", "Mo", "Mo", "Mo", "Mo", "Mo", "Mo", "Mo", "Mo", "Mo", "Mo"], "positions_angstrom": [[0.576, 4.658, 5.5], [1.985, 0.072, 5.5], [2.926, 6.68, 5.737], [4.757, 2.095, 5.736], [3.199, 1.218, 6.2], [4.484, 5.803, 6.2], [2.072, 7.882, 6.796], [0.49, 3.297, 6.796], [2.233, 2.518, 7.031], [0.328, 7.103, 7.031], [4.106, 4.498, 7.357], [3.577, 9.082, 7.356], [1.58, 4.518, 8.391], [0.981, 9.103, 8.391], [4.853, 2.433, 8.517], [2.829, 7.018, 8.518], [4.504, 8.009, 8.71], [3.178, 3.425, 8.71], [0.709, 1.182, 9.699], [1.852, 5.767, 9.699], [0.182, 6.699, 9.786], [2.379, 2.114, 9.786], [3.502, 4.675, 9.997], [4.18, 0.09, 9.997], [0.937, 4.688, 11.104], [1.614, 0.094, 11.112], [2.775, 6.73, 11.276], [4.9, 2.13, 11.306], [3.262, 1.164, 11.389], [4.412, 5.789, 11.382], [1.878, 7.976, 12.418], [0.651, 3.42, 12.402], [2.312, 2.43, 12.561], [0.239, 6.979, 12.616], [4.119, 4.515, 12.736], [3.532, 9.095, 12.769], [1.518, 4.463, 13.812], [1.004, 9.004, 13.832], [4.869, 2.53, 14.061], [2.816, 7.018, 13.968], [4.453, 8.009, 14.14], [3.177, 3.424, 14.039], [0.786, 1.284, 14.954], [1.795, 5.861, 14.995], [0.165, 6.7, 15.485], [2.443, 2.083, 15.255], [3.214, 4.656, 15.641], [4.384, -0.009, 15.641], [5.424, 9.784, 17.442], [3.284, 8.396, 17.398], [6.238, 7.153, 17.427], [4.784, 12.374, 17.505], [2.529, 11.008, 17.29], [4.108, 14.992, 17.198], [7.063, 13.598, 17.454], [6.964, 9.076, 19.626], [4.758, 7.757, 19.616], [2.587, 6.432, 19.609], [6.218, 11.7, 19.636], [4.014, 10.378, 19.669], [5.489, 14.352, 19.623], [3.312, 13.006, 19.618], [5.5, 9.732, 21.903], [3.305, 8.422, 21.903], [6.232, 7.112, 21.903], [4.768, 12.351, 21.903], [2.574, 11.042, 21.903], [4.037, 14.971, 21.903], [6.963, 13.661, 21.903], [6.963, 9.076, 24.126], [4.768, 7.766, 24.126], [2.574, 6.457, 24.126], [6.232, 11.696, 24.126], [4.037, 10.386, 24.126], [5.5, 14.316, 24.126], [3.305, 13.006, 24.126]]}, "run_times": ["search of a film's placings with PET-MAD (76 atoms): 61 s on 16 vCPUs (AMD EPYC).", "r²SCAN+rVV10 relaxation of a slab, 5 runs (28 to 76 atoms): 20 to 198 s each on 16 vCPUs (AMD EPYC).", "r²SCAN+rVV10 levels of a slab (76 atoms): 34 s on 16 vCPUs (AMD EPYC)."]}